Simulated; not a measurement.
{"formula": "Sc2Ti2Sb2N", "space_group": "I4/mmm", "property": "magnetic ground state among collinear orders", "method": {"name": "r²SCAN", "program": "dft", "known_error": "On metals with no moment on V to Ni or in an f shell in our tests, it told rightly whether a magnet has a net moment or is an antiferromagnet in 4 of 7, gave moments to 7 of 18 that have no magnetic order, and made weak magnets' moments several times too large. Its competing phases and elements may have used any of our builds. Put on one zero, their energies agreed within 0.13 meV per atom in nine of ten, but about one magnetic run in fifty ended in another state."}, "notes": ["The moments are spins alone, and a site's is that within a sphere whose radius is about 0.4 of its atom's shortest bond.", "The values with spin–orbit coupling rest on a further run, with no atom moved and the spins started along c. All the others leave it out.", "r²SCAN can give a metal moments that are too large, or that the real one lacks, and can choose the wrong order."], "caution": "Some of these results are doubtful; see the notes after them.", "structure": {"cell": {"a": 4.175, "c": 14.727}, "sites": [["Sc", "4e", 0, 0, 0.1569], ["Ti", "4c", 0, 0.5, 0], ["Sb", "4e", 0, 0, 0.3578], ["N", "2a", 0, 0, 0]], "relaxed_in": "r²SCAN", "starting_structure": "a calculated one from the Alexandria database"}, "values": {"magnetic_order": "antiferromagnetic", "kind_of_order_is_decided_in_this_method": true, "net_moment_μB_per_formula_unit": 0.0, "site_moments_μB": {"Ti": [0.6, -0.6, 0.41, -0.41]}, "with_spin_orbit": {"sizes_of_spin_moments_μB": {"Ti": {"from": 0.41, "to": 0.6}}}, "without_it_on_the_same_k_points": {"sizes_of_spin_moments_μB": {"Ti": {"from": 0.41, "to": 0.6}}}, "list_of_orders": [{"order": "the ground state's order (spins opposed in half of the Ti–Ti pairs at 2.94 Å, half at 4.15 Å and half at 7.38 Å)", "energy_meV_per_magnetic_atom": -13.7}, {"order": "spins opposed in half of the Ti–Ti pairs at 2.94 Å, all at 4.15 Å and all at 7.38 Å (0.4 μB on Ti)", "energy_meV_per_magnetic_atom": -2.3}, {"order": "spins opposed in half of the Ti–Ti pairs at 2.94 Å, all at 4.15 Å and none at 7.38 Å (0.3 μB on Ti)", "energy_meV_per_magnetic_atom": -0.1}, {"order": "parallel spins (0.2 μB on Ti)", "energy_meV_per_magnetic_atom": 0}]}, "ground_state": {"method": "r²SCAN", "program": "dft", "energy_above_hull_meV_per_atom": 83}, "notes_on_the_results": {"notes": ["By their coarse meshes of k-points, the list's energies can be several meV off.", "Spins are opposed in half of the Ti–Ti pairs at 2.95 Å and in half at 4.18 Å. The spins form (101) layers 2.0 Å apart, two up and two down. The pairs that N bridges at over 140° are Ti–N–Ti at 4.18 Å (180°), half opposed.", "This is the lowest state found from nine collinear starts. The list's distances and energies, per Ti, are from rougher runs with fewer k-points, on the structure relaxed from parallel spins. With the two compared states relaxed and with the full k-points, this state lies 20 meV per Ti below parallel spins. The list leaves out further states, from −3.1 up.", "In its magnetic order, a distortion strains the crystal by up to 0.8% and shifts atoms by up to 0.02 Å, which is averaged out in the structure that is given. Before that averaging, half of Ti has 2 N at 2.07 Å and half has 2 N at 2.10 Å."]}}